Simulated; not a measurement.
{"formula": "NdCoGe", "space_group": "P4/nmm", "property": "plasma frequency and Fermi velocity", "method": {"name": "r²SCAN", "program": "Our DFT code and BoltzTraP2 26.3.1", "known_error": "In our tests on 28 metals, its plasma frequencies missed the measured ones by 13% in the median and were mostly too high, most of all in the magnets Fe and FeSn, at 1.7 and 2.6 times the measured."}, "notes": ["BoltzTraP2 interpolated the bands from 988 irreducible k-points. The sums over the Fermi surface are at 300 K, without spin–orbit coupling, averaged over magnetic domains. The plasma frequency is Drude's, unscreened. All electrons are taken to have one mean free path λ, which isn't calculated. Correlations that make electrons heavier are left out.", "These are the figures of the magnetic order that is given, and can change much with that order.", "The remaining notes are on the crystal's structure and ground state.", "Nd is calculated as trivalent, with its 4f electrons held in the core, so their moment and levels are left out. Its PAW file is pslibrary's, regenerated with an added f projector that was set by agreement with VASP.", "r²SCAN puts the magnetic metals Cr, Fe and Co too low in energy beside many of their compounds, so one that has been made can seem unstable, most of all where that element is among its competing phases.", "r²SCAN can give a metal moments that are too large, or that the real one lacks, and can choose the wrong order."], "caution": "The crystal's structure or ground state is in some doubt; see the notes after the results.", "values": {"plasma_frequency_eV": 1.87, "rms_fermi_velocity_1e5_m_per_s": 2.79, "resistivity_times_mean_free_path_1e-16_ohm_m2": 44.1, "lowest_plasma_frequency_eV": 1.25, "highest_plasma_frequency_eV": 2.11, "resistivity_times_mean_free_path_along_best_axis_1e-16_ohm_m2": 35.4, "resistivity_times_mean_free_path_along_worst_axis_1e-16_ohm_m2": 86.9}, "structure": {"origin_choice": 2, "cell": {"a": 4.279, "c": 6.599}, "sites": [["Nd", "2c", 0.25, 0.25, 0.3052], ["Co", "2a", 0.75, 0.25, 0], ["Ge", "2c", 0.25, 0.25, 0.8089]], "relaxed_in": "r²SCAN", "starting_structure": "a measured one from the Crystallography Open Database"}, "ground_state": {"method": "r²SCAN", "program": "our DFT code", "energy_above_hull_meV_per_atom": 26, "magnetic_order_without_4f_moments": "antiferromagnetic"}, "notes_on_the_results": {"notes": ["The plasma frequency is 2.11 eV in the ab plane and 1.25 along c, with a root mean square of 1.87. On their own k-mesh, these sums have 0.34 states per eV and atom at the Fermi level.", "The resistivity times λ is 35.4 × 10⁻¹⁶ Ω m² in the ab plane and 86.9 along c, with a harmonic mean of 44.1.", "The remaining notes are on the crystal's structure and ground state.", "Learned potentials relaxed some other structures of this formula and put them higher, and DFT didn't calculate them, so one may still be lower.", "In its magnetic order, a distortion shifts atoms by up to 0.04 Å, which is averaged out in the structure that is given."]}, "run_times": {"this_property": ["Our DFT code, r²SCAN single point with band energies, 10 runs (24 atoms, 256 k-points, spin-polarised): from 69 s (bands at 57 k-points) to 2.7 min (bands at 320 k-points) on 16 vCPUs (AMD EPYC), summing to 21 min.", "BoltzTraP2, band interpolation and Boltzmann transport, 4 runs (24 atoms): from 3 s (18 bands, 134 irreducible k-points) to 6 s (20 bands, 988 irreducible k-points) on 4 vCPUs (AMD EPYC), summing to 19 s.", "Together these used 5.6 vCPU-hours."]}}